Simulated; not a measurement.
{"formula": "La3BiO7", "space_group": "Cmcm", "property": "surface energy and band edges", "of": {"face": "(0 1 1)", "termination": "O, with 2 O at 0.20 Å beneath it as cut"}, "method": {"name": "r²SCAN on a slab, with HSE06 for the band edges that are marked so", "program": "dft", "known_error": "In our tests on ten faces, ionisation energies were on average 0.4 eV off in HSE06 and 0.8 in r²SCAN, and up to 1.1 and 1.7 too low (MgO), and seven faces' affinities 0.3 and 0.4 eV off on average, and up to 0.9 and 1.2; the surface energy is untested."}, "notes": ["The band edges are the crystal's own, and leave out the face's states in the gap.", "The cut breaks 11.1 La–O (2.43 to 2.57 Å) and 1.8 Bi–O (2.14 Å) bonds per nm², for the two new faces together.", "The slab is bare and stoichiometric. A learned potential (PET-OMat) chose its cut and starting positions, from which r²SCAN relaxed it, with its middle held. A reconstruction may have been missed.", "The remaining notes are on the crystal's structure and ground state.", "The gap in r²SCAN is typically 20 to 30% too narrow, by our tests."], "values": {"surface_energy_J_per_m2": 0.8, "ionisation_energy_eV": 5.89, "electron_affinity_eV": 4.06, "ionisation_energy_hse06_eV": 6.55, "electron_affinity_hse06_eV": 3.83, "gap_at_face_eV": 1.66, "filled_surface_states_above_valence_top_eV": 0.17, "tensile_surface_stress_averaged_over_directions_N_per_m": 1.4, "outer_atoms_move_out_from_slab_middle_A": {"O": -0.1}}, "structure": {"cell": {"a": 7.856, "b": 11.203, "c": 7.996}, "sites": [["La", "4a", 0, 0, 0], ["La", "8g", 0.2358, 0.2642, 0.25], ["Bi", "4b", 0, 0.5, 0], ["O", "4c", 0, 0.1349, 0.25], ["O", "4c", 0, 0.4314, 0.25], ["O", "4c", 0, 0.8718, 0.25], ["O", "16h", 0.198, 0.3763, 0.5275]], "relaxed_in": "r²SCAN", "starting_structure": "a calculated one from the Alexandria database", "slab": {"atoms": 132, "thickness_A": 19.5, "surface_cell": {"a": 7.86, "b": 13.76, "gamma": 90.0}}}, "ground_state": {"method": "r²SCAN", "program": "dft", "energy_above_hull_meV_per_atom": 0, "magnetic_order": "none"}, "notes_on_the_results": {"notes": ["The values leave out spin–orbit coupling, which takes the crystal's gap from 1.83 to 1.86 eV, and can move both band edges.", "Another cut of this face gives 0.94 J/m²."]}, "run_times": {"this_property": ["The learned potential PET-OMat, first guess at the structure, which DFT may not use (22 atoms): 9 s on 4 vCPUs (AMD EPYC).", "The learned potential PET-OMat, screening and relaxations of candidate slabs, 4 runs: from 2.5 min (at most 128 atoms, 1 face) to 6.9 min (at most 128 atoms, 13 faces) on 16 vCPUs, summing to 16 min.", "r²SCAN relaxation in a fixed cell, 3 runs (88 atoms, 6 k-points, cell with vacuum): from 44 s (7 steps) to 3.0 min (13 steps) on 16 vCPUs, summing to 4.5 min.", "r²SCAN single point, 5 runs: from 65 s (44 atoms, 24 k-points) to 4.4 min (88 atoms, 6 k-points, cell with vacuum) on 4 vCPUs, summing to 9.6 min.", "r²SCAN single point, 2 runs (88 atoms, cell with vacuum): 28 s (6 k-points) and 72 s (12 k-points) on 16 vCPUs.", "r²SCAN relaxation in a fixed cell, 9 runs (cell with vacuum): from 44 s (44 atoms, 9 k-points, 7 steps) to 5.8 min (132 atoms, 6 k-points, 10 steps) on 16 vCPUs, summing to 17 min.", "r²SCAN single point (132 atoms, 6 k-points, cell with vacuum): 5 s on one H100 GPU.", "r²SCAN single point, 17 runs (cell with vacuum): from 22 s (66 atoms, 9 k-points) to 3.6 min (132 atoms, 12 k-points) on 16 vCPUs, summing to 19 min.", "r²SCAN single point, 5 runs: from 20 s (22 atoms, 36 k-points) to 2.7 min (22 atoms, 616 k-points) on 4 vCPUs (Intel Xeon), summing to 5.6 min.", "r²SCAN single point with band energies, 6 runs (cell with vacuum): from 69 s (66 atoms, 9 k-points, bands at 13 k-points) to 7.1 min (132 atoms, 12 k-points, bands at 14 k-points) on 16 vCPUs (Intel Xeon), summing to 24 min.", "r²SCAN single point with band energies, 2 runs (22 atoms, bands at 1 k-point): 14 s (3×3×3 k-mesh) and 24 s (36 k-points) on 4 vCPUs (Intel Xeon).", "HSE06 single point with band energies (22 atoms, 36 k-points, bands at 1 k-point): 68 s on 16 vCPUs (Intel Xeon).", "HSE06 single point, 6 runs (cell with vacuum): from 54 s (44 atoms, 4 k-points) to 19 min (88 atoms, 6 k-points) on 16 vCPUs (Intel Xeon), summing to 33 min.", "Together these used 32 vCPU-hours and 5 s of an H100.", "These runs were for 7 cuts of its faces together."]}}